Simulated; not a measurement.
{"formula": "Sr2AgGaN", "space_group": "P2_1/m", "property": "relaxed structure and formation energy", "method": {"name": "r²SCAN", "program": "dft", "known_error": "On compounds other than oxides and halides in our tests, it missed measured formation enthalpies by 0.06 eV per atom and volumes by 1.6% on average. Its competing phases and elements may have used any of our builds. Put on one zero, their energies agreed within 0.13 meV per atom in nine of ten, but about one magnetic run in fifty ended in another state."}, "notes": ["A learned potential took the relaxation's first steps, and DFT finished it. No distortion of lower symmetry was looked for, except any that an order of spins or orbitals brings, so the crystal may be unstable against one.", "The hull is built from a list of measured and predicted phases of these elements, in the same method. Most of those were relaxed by a learned potential and then loosely by DFT, which in a few left the potential's cell as it was.", "In our tests the cohesive energies of 22 transition metals missed by 0.4 eV per atom on average, and a compound carries its elements' errors in proportion.", "The states at the Fermi level are averaged over about 0.1 eV.", "A label such as Sr1 counts that element's sites, in the structure's order.", "The formation energy is relative to fcc Sr (ferromagnetic in r²SCAN, unlike the real metal; the moments lower that metal by about 8 meV per Sr atom), fcc Ag, α-Ga and N₂ molecules.", "Our list of phases has no other structure of this formula, so none was compared."], "values": {"formation_energy_eV_per_atom": -0.516, "energy_above_hull_meV_per_atom": 79, "cohesive_energy_eV_per_atom": 3.33, "band_gap_eV": 0.0, "states_at_fermi_level_per_eV_per_atom": 0.44, "unenhanced_sommerfeld_coefficient_mJ_per_K2_per_mol_of_atoms": 1.03, "density_g_per_cm3": 5.03, "volume_Å3_per_atom": 24.22, "magnetic_order": "none", "dimensions_of_bonding": 3, "is_polar": false, "nearest_neighbours_Å": {"Ga–N": 1.88, "Sr–N": 2.56, "Ag–Ga": 2.61}, "neighbours": {"Sr1": "2 N at 2.74 Å (95° apart), 3 Ga at 3.21 Å and 3 Ag (2 at 3.32 and 1 at 3.57 Å)", "Sr2": "3 N (1 at 2.56 and 2 at 2.72 Å), 2 Ga at 3.34 Å and 3 Ag (2 at 3.40 and 1 at 3.62 Å)", "Ag": "2 Ga at 2.61 Å (101° apart) and 6 Sr at 3.32 to 3.62 Å", "Ga": "1 N at 1.88 Å, 2 Ag at 2.61 Å and 5 Sr (3 at 3.21 and 2 at 3.34 Å)", "N": "1 Ga at 1.88 Å and 5 Sr (1 at 2.56, 2 at 2.72 and 2 at 2.74 Å) [NGaSr₅ octahedron, angles 85 to 96°]"}, "shortest_distances_of_other_pairs_Å": {"Sr–Sr": 3.67}, "lowest_mixture_of_other_formulas": [{"formula": "Sr3GaN3", "space_group": "P6_3/m", "share_of_atoms": 0.4, "formation_energy_eV_per_atom": -0.805, "structure_is_from": "the Materials Project"}, {"formula": "SrAg2", "space_group": "Imma", "share_of_atoms": 0.3, "formation_energy_eV_per_atom": -0.287, "structure_is_from": "the Materials Project"}, {"formula": "SrGa2", "space_group": "P6/mmm", "share_of_atoms": 0.214, "formation_energy_eV_per_atom": -0.602, "structure_is_from": "the Materials Project"}, {"formula": "Sr2N", "space_group": "R-3m", "share_of_atoms": 0.086, "formation_energy_eV_per_atom": -0.683, "structure_is_from": "the Materials Project"}], "energy_above_that_mixture_meV_per_atom": 79}, "structure": {"cell": {"a": 7.482, "b": 4.029, "c": 8.655, "beta": 111.82}, "sites": [["Sr", "2e", 0.1781, 0.25, 0.3858], ["Sr", "2e", 0.1918, 0.25, 0.9664], ["Ag", "2e", 0.6706, 0.25, 0.2856], ["Ga", "2e", 0.5544, 0.25, 0.722], ["N", "2e", 0.8243, 0.25, 0.8288]], "relaxed_in": "r²SCAN", "before_relaxation": {"source": "a calculated one from the Alexandria database", "space_group": "P2_1/m", "cell": {"a": 7.419, "b": 4.138, "c": 8.653, "beta": 110.8}, "sites": [["Sr", "2e", 0.1811, 0.25, 0.3851], ["Sr", "2e", 0.1924, 0.25, 0.9636], ["Ag", "2e", 0.6708, 0.25, 0.2907], ["Ga", "2e", 0.5528, 0.25, 0.7308], ["N", "2e", 0.8262, 0.25, 0.8313]]}}, "notes_on_the_results": {"notes": ["Through its 2 N, Sr1 shares an edge with 1 Sr, and corners with 6 Sr (Sr–N–Sr 93 to 177°). Through its 3 N, Sr2 shares edges with 3 Sr, and corners with 6 Sr (Sr–N–Sr 93 to 177°). That count leaves out Ag and Ga.", "No moments survive from a start with parallel spins. The first, coarse run had moments, which died in the relaxation."]}, "run_times": {"relaxation_and_ground_state": ["The learned potential PET-MAD, first guess at the structure, which DFT may not use (10 atoms): 16 s on 4 vCPUs (AMD EPYC).", "r²SCAN single point, 2 runs (10 atoms): 14 s (144 k-points, light settings) and 15 s (36 k-points, spin-polarised) on 4 vCPUs (AMD EPYC).", "r²SCAN single point, 2 runs (10 atoms): 7 s (144 k-points, spin-polarised, light settings) and 18 s (360 k-points) on 16 vCPUs (AMD EPYC).", "r²SCAN relaxation, 2 runs (10 atoms, 160 k-points, spin-polarised): 81 s (11 steps) and 89 s (12 steps) on 16 vCPUs (AMD EPYC).", "r²SCAN single point with band energies (10 atoms, 192 k-points, bands at 272 k-points): 17 s on 16 vCPUs (AMD EPYC).", "Together these used 60 vCPU-minutes."]}}